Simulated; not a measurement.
{"formula": "BaAu2In2", "space_group": "Pnma", "property": "Mössbauer parameters", "of": {"nucleus": "197Au"}, "method": {"name": "r²SCAN", "program": "dft", "known_error": "Those of linear gold(I) were 11 to 38% too small, and those of square-planar gold(III) up to 1.9 mm/s off, most of all where the measured one is near zero."}, "notes": ["Spin–orbit coupling is left out, which can move the gradients at and beside Au and In. In our tests it moved some heavy elements' by next to nothing, and Bi's in Bi₂Se₃ by over half.", "The line was fitted to shifts from −1.47 to +2.45 mm/s, so one outside that range may be further off."], "caution": "Some of these results are doubtful; see the notes after them.", "structure": {"cell": {"a": 8.861, "b": 4.775, "c": 12.409}, "sites": [["Ba", "4c", 0.2209, 0.25, 0.1654], ["Au", "4c", 0.4099, 0.25, 0.478], ["Au", "4c", 0.4693, 0.25, 0.8384], ["In", "4c", 0.1032, 0.25, 0.4506], ["In", "4c", 0.1373, 0.25, 0.8572]], "relaxed_in": "r²SCAN", "starting_structure": "a measured one from the Crystallography Open Database"}, "values": {"sites": {"Au1": {"isomer_shift_mm_per_s": null, "quadrupole_splitting_mm_per_s": 3.51, "Vzz_1e21_V_per_m2": 33.0, "asymmetry": 0.17, "Vzz_axis": "at 68° to its shortest bond (to In)"}, "Au2": {"isomer_shift_mm_per_s": null, "quadrupole_splitting_mm_per_s": -0.47, "Vzz_1e21_V_per_m2": -4.21, "asymmetry": 0.53, "Vzz_axis": "towards a neighbouring In"}}}, "ground_state": {"method": "r²SCAN", "program": "dft", "energy_above_hull_meV_per_atom": 0, "magnetic_order": "none"}, "notes_on_the_results": {"notes": ["The parameters are for atoms at rest. Velocities are for the γ ray of 77.3 keV. The splitting has the sign of eQVzz, for the ground level's tabulated quadrupole moment Q of +547 mb (Stone, IAEA, INDC(NDS)-0833, 2021). A site's number counts its element's sites in the structure's order.", "At Au1 the isomer shift comes out as +4.13 mm/s.", "At Au2 the isomer shift comes out as +4.04 mm/s.", "At Au2, a coarser mesh of k-points changes the quadrupole splitting by 0.04 mm/s.", "By Löwdin's projections in the DFT code, Au1's d orbitals hold 9.66 electrons, and dxy + dx²−y² − (dxz + dyz)/2 − dz² is −0.04, with z along the axis of Vzz; Au2's d orbitals hold 9.65 electrons, and dxy + dx²−y² − (dxz + dyz)/2 − dz² is −0.01, with z along the axis of Vzz. These counts move charge from anions to cations, so they compare only between sites with like neighbours, and to about 0.03 electron. A positive imbalance makes Vzz more positive, but uneven p orbitals, which aren't counted, often outweigh it.", "The isomer shift is against a source in Pt, from the density at the nucleus by a straight line that is fitted to the measured shifts of 12 sites. It misses those by nearly a fifth of their range, so the shift isn't given as a value."]}, "run_times": {"this_property": ["r²SCAN single point with electric field gradients (20 atoms, 455 k-points): 4.0 min on 16 vCPUs (Intel Xeon).", "r²SCAN single point with electric field gradients on a coarser k-mesh as a check (20 atoms, 168 k-points): 60 s on 4 vCPUs (Intel Xeon).", "r²SCAN single point (20 atoms, 168 k-points): 32 s on 16 vCPUs (AMD EPYC).", "Together these used 76 vCPU-minutes."]}}